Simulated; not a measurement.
{"formula": "Ca2RhPt3Sn4", "space_group": "P-4m2", "property": "electric field gradients and quadrupole couplings", "method": {"name": "r²SCAN", "program": "our DFT code", "known_error": "These runs use's own PAW data, which differ from the ground state's."}, "notes": ["The gradients are for atoms at rest. Vzz is the tensor's principal value of largest size. A coupling is the size of eQVzz/h, for the isotope's tabulated quadrupole moment Q (Stone, IAEA, INDC(NDS)-0833, 2021). A site's number counts its element's sites in the structure's order.", "Spin–orbit coupling is left out, which can move the gradients at and beside Pt and Sn. In our tests it moved some heavy elements' by next to nothing, and Bi's in Bi₂Se₃ by over half."], "caution": "Some of these results are doubtful; see the notes after them.", "values": {"sites": {"Ca": {"Vzz_1e21_V_per_m2": 0.91, "asymmetry": 0.13, "isotope": "43Ca", "quadrupole_coupling_size_MHz": 0.901, "highest_NQR_line_MHz": 0.193}, "Rh": {"Vzz_1e21_V_per_m2": -1.27, "asymmetry": 0.0}, "Pt1": {"Vzz_1e21_V_per_m2": 4.33, "asymmetry": 0.0, "Vzz_axis": "along c"}, "Pt2": {"Vzz_1e21_V_per_m2": -7.07, "asymmetry": 0.12, "Vzz_axis": "along c (towards a neighbouring Sn)"}, "Sn1": {"Vzz_1e21_V_per_m2": -10.6, "asymmetry": 0.0}, "Sn2": {"Vzz_1e21_V_per_m2": -10.7, "asymmetry": 0.0}, "Sn3": {"Vzz_1e21_V_per_m2": -7.38, "asymmetry": 0.33}}}, "structure": {"cell": {"a": 4.416, "c": 11.196}, "sites": [["Ca", "2g", 0, 0.5, 0.2462], ["Rh", "1a", 0, 0, 0], ["Pt", "1b", 0.5, 0.5, 0], ["Pt", "2g", 0, 0.5, 0.637], ["Sn", "1c", 0.5, 0.5, 0.5], ["Sn", "1d", 0, 0, 0.5], ["Sn", "2g", 0, 0.5, 0.8701]], "relaxed_in": "r²SCAN", "starting_structure": "a calculated one from the Alexandria database"}, "ground_state": {"method": "r²SCAN", "program": "our DFT code", "energy_above_hull_meV_per_atom": 55, "magnetic_order": "none"}, "repeats": [{"of": "a calculation of field gradients", "report": ["Electric field gradients at Pt, by VASP in r²SCAN, for the crystal at rest. Vzz is the tensor's principal value of largest size, in 10²¹ V/m², and η its asymmetry. Every atom is held where it was in our DFT code's calculation of the field gradients.", "Pt1: Vzz = +8.31 along c and η = 0.", "Pt2: Vzz = −8.85 along c (towards a neighbouring Sn) and η = 0.11.", "Of these sites Pt2 counts, since its gradient is the largest.", "Vzz at other sites: Ca +0.88, Rh −1.02, Sn1 −9.33, Sn2 −9.49, Sn3 −6.52. Vzz at Rh is unsure, since it changes much with the k-points.", "Spin–orbit coupling is left out, which can move the gradients at and beside Pt and Sn.", "The number of sites follows from the structure, which the repeat holds, so it isn't checked.", "In our repeats of about 150 crystals, VASP's gradients of over 10²¹ V/m² at Os to Hg differed in size from those of our DFT code by a median 19%, and were the larger four times in five."]}], "notes_on_the_results": {"notes": ["At Pt1, a coarser mesh of k-points changes the gradient by 9%.", "By Löwdin's projections in our DFT code, Pt1's d orbitals hold 9.07 electrons, and dxy + dx²−y² − (dxz + dyz)/2 − dz² is −0.08, with z along the axis of Vzz; Pt2's d orbitals hold 9.12 electrons, and dxy + dx²−y² − (dxz + dyz)/2 − dz² is −0.03, with z along the axis of Vzz. These counts move charge from anions to cations, so they compare only between sites with like neighbours, and to about 0.03 electron. A positive imbalance makes Vzz more positive, but uneven p orbitals, which aren't counted, often outweigh it.", "The gradient at Pt1 and Pt2 is what is left of large parts that cancel.", "At Ca, Rh, Sn1, Sn2 and Sn3, a coarser mesh of k-points may change the gradient by up to a quarter, or by 0.04 × 10²¹ V/m² where it is small.", "We haven't compared a gradient at Pt1 and Pt2 with measurement, so the known error doesn't cover it."]}, "run_times": {"this_property": ["Our DFT code, r²SCAN single point with electric field gradients (10 atoms, 1,690 k-points): 2.6 min on 4 vCPUs (Intel Xeon).", "Our DFT code, r²SCAN single point with electric field gradients on a coarser k-mesh as a check (10 atoms, 800 k-points): 2.0 min on 4 vCPUs (Intel Xeon).", "Our DFT code, r²SCAN single point (10 atoms, 384 k-points): 37 s on 4 vCPUs (AMD EPYC).", "Together these used 21 vCPU-minutes."]}}